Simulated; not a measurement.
{"formula": "BaAgSe2", "space_group": "P4/nmm", "property": "orbital make-up of the electronic states", "method": {"name": "r²SCAN+rVV10, with Löwdin's projections of the states", "program": "our DFT code", "known_error": "In our tests on 61 crystals, our DFT code and VASP agreed within 0.05 eV on a centre and 1 point on a share nine times in ten, but another choice of orbitals often changes a share by 10 to 60% of itself, and typically moves a centre by 0.1 eV, or by 0.3 for an early metal's d and 0.7 for a metal's p."}, "notes": ["Our DFT code projects the states on free atoms' orbitals, made orthogonal by Löwdin's method, and our own script averages over energy, so counts and shares are approximate.", "A shell's centre is the mean energy of the middle 80% of its filled states, over all its element's atoms, and its marks are the means around their 10% and 90% points. Its count includes its share of the bonds, so a formally empty shell has one too.", "Energies are from the Fermi level, and states are counted down to −12 eV, or −17 for Ba 5p and Se 4p. A shell may have gaps between its marks, so its centre is a mean and needn't be a level. Weight in a distant band can pull a mark far out, and the centre too.", "Densities of states are of both spins, and are converged to about 5%, except beside narrow peaks and in dips. Those at the Fermi level are averaged over about 0.1 eV, so beside a steep edge they take in its tail.", "The rest of the states lies in shells that aren't named, such as most elements' outer s, or in no orbital, as between the atoms. Most metals' empty p shells aren't projected on, so their neighbours' counts and shares take in part of that weight.", "The empty d shell of Ba is projected on for the shares, and not for the counts.", "The d shell of Ba is wide enough to take in part of the neighbours' states, so its weight at the Fermi level can be too high.", "These states are calculated without spin–orbit coupling, which would split Ba 5p and Se 4p."], "structure": {"origin_choice": 2, "cell": {"a": 4.357, "c": 11.043}, "sites": [["Ag", "2a", 0.75, 0.25, 0], ["Ba", "2c", 0.25, 0.25, 0.2818], ["Se", "2b", 0.75, 0.25, 0.5], ["Se", "2c", 0.25, 0.25, 0.8452]], "relaxed_in": "r²SCAN+rVV10", "starting_structure": "a calculated one from the Alexandria database"}, "values": {"filled_shells": {"Ag 4d": {"electrons_per_atom": 9.9, "centre_eV": -5.03, "lower_mark_eV": -6.0, "upper_mark_eV": -3.3}, "Ba 5p": {"electrons_per_atom": 6.0, "centre_eV": -13.68, "lower_mark_eV": -14.6, "upper_mark_eV": -12.7}, "Se 4p": {"electrons_per_atom": 4.9, "centre_eV": -3.28, "lower_mark_eV": -5.6, "upper_mark_eV": -1.6}}, "states_at_the_fermi_level_per_eV_per_atom": 0.12, "mean_states_per_eV_per_atom_in_ranges_from_the_fermi_level": {"−1.5 to 0 eV": 0.12, "−0.3 to 0 eV": 0.12, "0 to 0.3 eV": 0.13, "0 to 1.5 eV": 0.29}, "shares_at_the_fermi_level_percent": {"Se 4p": 85, "Ba 5d": 8, "the rest": 6}, "states_at_the_fermi_level_per_eV_per_atom_of_its_element": {"Ag 4d": 0.001, "Ba 5d": 0.039, "Se 4p": 0.21}}, "ground_state": {"method": "r²SCAN+rVV10", "program": "our DFT code", "energy_above_hull_meV_per_atom": 58, "magnetic_order": "none"}, "notes_on_the_results": {"notes": ["Within 1.5 eV of the Fermi level the density of states, per eV and atom and averaged over about 0.1 eV, is highest (0.85) at +1.40 eV. Within 1.5 eV of the Fermi level it is lowest (0.12) at −0.75 eV."]}, "run_times": {"this_property": ["Our DFT code, r²SCAN+rVV10 single point with density of states, 2 runs (8 atoms, 256 k-points, 1,350-point k-mesh for the density of states): 18 to 20 s each on 16 vCPUs (AMD EPYC).", "Of these, the runs added for the analysis of the shells (methods run: r²SCAN+rVV10) used 5.3 vCPU-minutes.", "Of these, the runs added for the analysis of the Fermi level (methods run: r²SCAN+rVV10) used 4.8 vCPU-minutes.", "A calculation may also rest on runs that weren't added for it."]}}